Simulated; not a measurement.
{"formula": "Ru2MnGa", "space_group": "Fm-3m", "property": "relaxed structure and ground state", "method": {"name": "r²SCAN+D3", "program": "dft", "in_general": "The crystal is relaxed with density functional theory in a plane-wave PAW code, using r²SCAN+D3, with spin. That is r²SCAN, a meta-GGA functional, with the D3(BJ) correction for dispersion forces. DFT starts from a learned potential's guess (PET-MAD or PET-OMat) where that lies near the starting structure, and from the starting structure too where the guess goes far. A few collinear magnetic orders are tried wherever a moment survives, and the relaxation keeps the starting symmetry unless such an order lowers it. All this is at 0 K, for perfectly ordered crystals, without zero-point energy, spin–orbit coupling or a Hubbard U. D3 adds an attraction between pairs of atoms, whose strength goes by their elements and their numbers of neighbours. It is used with Becke–Johnson damping and without its three-body term. D4 has one, but its pair terms differ too, since they depend on charges and have other fitted numbers. In the binding between layers, chains or molecules, that difference outweighed the triples in about half of 38 crystals that we compared. For some elements the pairs' strength can change abruptly with the number of neighbours, which put steps of up to 75 meV per atom in the energies of their measured crystals as we scaled the cells. Such steps turned up with Cr, Mn, Fe, Co, Ni, Ge, Mo, Tc, Ru, Pd, In, Sn, W, Re, Tl and Pb, though seldom with some of them.", "caveats": ["In our tests, without D3, r²SCAN made most magnetic metals' net moments too large, a few by over half. A weak moment can be several times too large, and even a large one may not be real."]}, "notes": ["In our tests, without D3, r²SCAN made most magnetic metals' net moments too large, a few by over half. A weak moment can be several times too large, and even a large one may not be real.", "The dispersion term of r²SCAN+D3 can change abruptly with an atom's number of neighbours. As we scaled measured crystals' cells, this put steps of up to 75 meV per atom in the energies of some with Mn, and of up to 7 meV per atom in the energies of some with Ru. We didn't check this crystal or its elements' references for such a step. One could make its cell and energy wrong."], "values": {"volume_Å3_per_atom": 13.06, "density_g_per_cm3": 10.39, "formation_energy_eV_per_atom": -0.355, "band_gap_eV": 0.0, "magnetic_order": "antiferromagnetic", "net_spin_moment_μB_per_formula_unit": 0.0, "largest_atomic_spin_moment_μB": 2.97}, "structure": {"cell": {"a": 5.934}, "sites": [["Ru", "8c", 0.25, 0.25, 0.25], ["Mn", "4a", 0, 0, 0], ["Ga", "4b", 0.5, 0.5, 0.5]], "relaxed_in": "r²SCAN+D3", "starting_structure": "a calculated one from the Materials Cloud three-dimensional crystals database, as copied in the data set Massive Atomic Diversity", "before_relaxation": {"space_group": "Fm-3m", "cell": {"a": 5.913}, "sites": [["Ru", "8c", 0.25, 0.25, 0.25], ["Mn", "4a", 0, 0, 0], ["Ga", "4b", 0.5, 0.5, 0.5]]}}, "notes_on_the_results": {"notes": ["Relaxed Ru₂MnGa: space group Fm-3m, 4 atoms in the primitive cell, 13.06 Å³ per atom, 10.39 g/cm³", "Neighbours: Ru has 4 Ga at 2.57 Å, 4 Mn at 2.57 Å and 6 Ru at 2.97 Å. Mn has 8 Ru at 2.57 Å and 6 Ga at 2.97 Å. Ga has 8 Ru at 2.57 Å and 6 Mn at 2.97 Å.", "Formation energy: −0.355 eV per atom, from hcp Ru (space group P6_3/mmc), antiferromagnetic δ-Mn (space group Im-3m, not its usual form) and α-Ga (space group Cmce).", "Magnetism: antiferromagnetic, with no net moment. Spins are opposed in half of the Mn–Mn pairs at 4.20 Å and in all at 5.93 Å. The spins form alternating (111) layers, 3.4 Å apart. The moments within atomic spheres, whose radii are about 0.4 of each atom's shortest bond and so grow with it, are Ru ±0.05, Mn ±2.97 μB.", "This is the lowest state found from six collinear starts. On the structure relaxed from parallel spins, rougher runs with fewer k-points give the states these energies in meV per Mn, by the share of Mn–Mn pairs that are opposed: this order (half at 4.20 Å and all at 5.93 Å), −49; 2/3 at 4.20 Å and 1/3 at 5.93 Å, −26; 2/3 at 4.20 Å and none at 5.93 Å, −24; parallel, 0. With each relaxed and with the full k-points, this state lies 48 meV per Mn below parallel spins. The list leaves out the state without moments, which lies at +1640.", "Band gap (r²SCAN+D3): none, so it is a metal. The density of states at the Fermi level, averaged over about 0.1 eV, is 0.42 per eV per atom."]}, "run_times": {"this_calculation": ["r²SCAN+D3 single point, 2 runs (4 atoms, spin-polarised): 6 s (9×9×9 k-mesh, light settings) and 8 s (6×6×6 k-mesh) on 4 vCPUs.", "r²SCAN+D3 relaxation (4 atoms, 9×9×9 k-mesh, spin-polarised, 5 steps): 14 s on 4 vCPUs (Intel Xeon).", "r²SCAN+D3 relaxation, 2 runs (spin-polarised, 4 steps): 6 s (4 atoms, 16×16×16 k-mesh) and 8 s (8 atoms, 392 k-points) on 16 vCPUs (AMD EPYC).", "r²SCAN+D3 single point, 8 runs: from 3 s (4 atoms, 9×9×9 k-mesh, light settings) to 38 s (8 atoms, 432 k-points, spin-polarised, light settings) on 4 vCPUs, summing to 2.2 min.", "r²SCAN+D3 single point with band energies (8 atoms, 864 k-points, bands at 213 k-points, spin-polarised): 10 s on 16 vCPUs (AMD EPYC).", "s-dftd3, D3 dispersion energies at several volumes (4 atoms): 1 s on 4 vCPUs (AMD EPYC).", "Together these used 17 vCPU-minutes."]}}